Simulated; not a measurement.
{"formula": "SrTiO3", "space_group": "R-3c", "property": "Seebeck coefficient against doping and temperature", "of": {"carriers": "electrons"}, "method": {"name": "Boltzmann equation at a constant relaxation time, on r²SCAN's bands with spin–orbit coupling", "program": "The DFT code and BoltzTraP2 26.3.1"}, "notes": ["BoltzTraP2 interpolated the bands from 260 k-points that symmetry leaves distinct, and misses further points near the edges by about 1 meV.", "Each mass is that of one parabolic band with as many electrons and the same conductivity or Seebeck coefficient.", "The values without an axis are for grains of all orientations side by side.", "While one sign of carrier conducts, the coefficient depends on how the relaxation time changes with energy, and not on its length. The second set of values has scattering in proportion to the density of states, which in doped crystals missed measurements by more, nearly always falling short, and sometimes had the wrong sign.", "Doping only moves the Fermi level in the static crystal's bands, which is crude at 10²¹ per cm³. Phonon drag and polarons are left out, and whether the crystal can be so doped or so heated isn't calculated.", "The remaining notes are on the crystal's structure and ground state.", "The gap in r²SCAN is typically 20 to 30% too narrow, by our tests."], "caution": "Some of these results are doubtful; see the notes after them.", "structure": {"cell": {"a": 5.526, "c": 13.518}, "sites": [["Sr", "6a", 0, 0, 0.25], ["Ti", "6b", 0, 0, 0], ["O", "18e", 0.4815, 0, 0.25]], "relaxed_in": "r²SCAN", "starting_structure": "a calculated one from the Open Quantum Materials Database"}, "values": {"net_doping_per_cm3": [1e+18, 1e+19, 1e+20, 1e+21], "seebeck_coefficient_microvolt_per_K": {"300 K": [-610, -413, -226, -83], "600 K": [-711, -513, -317, -139], "900 K": [-761, -563, -366, -176]}, "seebeck_coefficient_with_scattering_by_density_of_states_microvolt_per_K": {"300 K": [-531, -336, -161, -52], "600 K": [-646, -448, -257, -105], "900 K": [-710, -512, -317, -144]}, "seebeck_coefficient_by_axis_microvolt_per_K": {"a": {"300 K": [-610, -413, -225, -83], "600 K": [-711, -513, -317, -139], "900 K": [-761, -563, -366, -176]}, "c": {"300 K": [-611, -414, -226, -83], "600 K": [-711, -513, -318, -139], "900 K": [-761, -563, -366, -176]}}, "conductivity_over_relaxation_time_1e18_per_ohm_m_s": {"300 K": [0.039, 0.39, 3.9, 37], "600 K": [0.037, 0.37, 3.7, 36], "900 K": [0.036, 0.36, 3.6, 35]}, "conductivity_over_relaxation_time_by_axis_1e18_per_ohm_m_s": {"a": {"300 K": [0.039, 0.39, 3.8, 37], "600 K": [0.037, 0.37, 3.7, 36], "900 K": [0.036, 0.36, 3.6, 34]}, "c": {"300 K": [0.039, 0.39, 3.9, 37], "600 K": [0.037, 0.37, 3.7, 36], "900 K": [0.036, 0.36, 3.6, 35]}}, "fermi_level_above_the_conduction_band_bottom_eV": {"300 K": [-0.11, -0.05, 0.02, 0.14], "600 K": [-0.28, -0.16, -0.04, 0.12], "900 K": [-0.48, -0.3, -0.12, 0.1]}, "conductivity_mass_in_electron_masses": {"300 K": [0.73, 0.73, 0.73, 0.76], "600 K": [0.75, 0.75, 0.76, 0.79], "900 K": [0.79, 0.79, 0.79, 0.81]}, "seebeck_mass_in_electron_masses": {"300 K": [2.5, 2.5, 2.6, 2.9], "600 K": [2.7, 2.7, 2.7, 2.7], "900 K": [2.7, 2.7, 2.7, 2.6]}, "highest_power_factor_over_relaxation_time_1e10_W_per_m_K2_s": {"300 K": 27, "600 K": 70, "900 K": 110}, "doping_at_that_power_factor_per_cm3": {"300 K": 6e+20, "600 K": 9e+20, "900 K": 1e+21}, "seebeck_coefficient_at_that_power_factor_microvolt_per_K": {"300 K": -106, "600 K": -147, "900 K": -176}, "gap_of_these_bands_eV": 2.31}, "ground_state": {"method": "r²SCAN", "program": "dft", "energy_above_hull_meV_per_atom": 0, "magnetic_order": "none"}, "notes_on_the_results": {"notes": ["The bands have a gap of 2.31 eV, against a gap of 2.32 eV without spin–orbit coupling.", "Within 0.3 eV of their bottom, the conduction bands have minima at Γ (one valley, shared by 2 bands) and at Γ (one valley, 0.03 eV higher).", "The highest power factor is sought among the dopings of 10¹⁷ to 10²¹ per cm³ that give the coefficient the carriers' own sign, and leave the Fermi level within 0.5 eV of the gap. At 900 K it is still rising at one of those limits."], "on_the_method": {"known_error": "In our only tests with gaps over 1 eV in r²SCAN, on three oxides and TiCoSb, whose gaps reach 2.2 eV, it fell short of all 14 measured coefficients, typically by a third."}}, "run_times": {"this_property": ["r²SCAN+SOC single point with band energies, 3 runs (10 atoms, 4×4×4 k-mesh): from 8 s (bands at 44 k-points) to 18 s (bands at 124 k-points) on 16 vCPUs (AMD EPYC), summing to 39 s.", "BoltzTraP2, band interpolation and Boltzmann transport (10 atoms, 12 bands, 260 irreducible k-points): 8 s on 4 vCPUs (Intel Xeon).", "BoltzTraP2, band interpolation and search for valleys (10 atoms, 12 bands, 260 irreducible k-points): 3 s on 4 vCPUs (Intel Xeon).", "Together these used 11 vCPU-minutes."]}}